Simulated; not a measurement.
{"formula": "BaSi2O5", "space_group": "Pnma", "property": "the electronic and static permittivities, Born charges and optical vibrations at Γ", "method": {"name": "the dielectric response, starting from the crystal as relaxed in r²SCAN+D3", "program": "our DFT code", "run_in": "r²SCAN+D3", "as_run": ["Our DFT code calculated the response to a field and the vibrations at Γ by perturbation theory in r²SCAN+D3, for the relaxed crystal."], "by_quantity": ["birefringence: r²SCAN+D3, of the electrons alone, at long wavelengths; in size", "refractive index: r²SCAN+D3, of the electrons alone, at long wavelengths"], "in_general": "Perturbation theory gives the electronic permittivity and, except in most magnets, the Born charges. Where it can't take the ground state's functional, another stands in. Harmonic vibrations give the ions' part. Against measurements, r²SCAN's electronic permittivity was typically 5% off (HSE06's 2%), at worst 31% high or 66% low, and the top frequency 3%. Across 120 crystals, r²SCAN's static permittivity was typically 4% off below 20, and 21% above. Our DFT code gives the electrons' response and force constants. A repeat uses VASP. Our own scripts take slopes where runs give only forces or Berry phases, impose symmetry and sum rules, find the modes, and apply Gonze and Lee's formulas."}, "notes": ["Our DFT code calculated the response to a field and the vibrations at Γ by perturbation theory in r²SCAN+D3, for the relaxed crystal."], "structure": {"cell": {"a": 13.512, "b": 7.668, "c": 4.597}, "sites": [["Ba", "4c", 0.0431, 0.25, 0.2148], ["Si", "8d", 0.1831, 0.5482, 0.6322], ["O", "4c", 0.3392, 0.25, 0.0342], ["O", "8d", 0.0862, 0.0375, 0.7594], ["O", "8d", 0.2189, 0.0564, 0.3406]], "relaxed_in": "r²SCAN+D3", "starting_structure": "a measured one from the Crystallography Open Database"}, "values": {"electronic_permittivity": 2.65, "static_permittivity": 7.5, "refractive_index": 1.627, "birefringence": 0.029, "lowest_optical_vibration_at_Γ_in_cm⁻¹": 53, "highest_vibration_at_Γ_without_the_longitudinal_shift_in_cm⁻¹": 1180, "highest_vibration_at_Γ_with_the_longitudinal_shift_in_cm⁻¹": 1180}, "notes_on_the_results": {"notes": ["Electronic permittivity ε∞, with the ions held: 2.69 along a, 2.66 along b and 2.59 along c, with a mean of 2.65. Well below the gap and above the vibrations, the mean gives a refractive index of 1.627, and the birefringence is 0.029.", "Born charges in e, as means over directions: Ba +2.63, Si +3.12, O1 −1.79 (principal values −2.91, −1.36 and −1.10), O2 −1.76 (principal values −2.12, −1.68 and −1.48), O3 −1.78 (principal values −2.76, −1.55 and −1.04).", "Static permittivity, with the ions free and the cell held: 6.34 along a, 7.88 along b and 8.15 along c, with a mean of 7.46. Of the 4.81 that the ions add to the mean, 1.12 comes from the vibration at 96 cm⁻¹ (kinetic energy 51% Ba, 29% O and 20% Si), 1.02 from that at 116 cm⁻¹ (48% Ba, 31% O and 20% Si) and 0.54 from that at 139 cm⁻¹ (56% O, 33% Ba and 11% Si). The polar vibrations' mean frequency, weighted by what each adds and taken over inverse squares, is 136 cm⁻¹.", "Optical vibrations at Γ, without the longitudinal shift, run from 53 to 1180 cm⁻¹, and number 93. The lowest one's kinetic energy is 72% O and 27% Si, and the highest one's 61% O and 39% Si. With the field that a long polar wave brings, the highest frequency in any direction is 1180 cm⁻¹."]}, "run_times": {"this_calculation": ["Our DFT code, r²SCAN+D3 DFPT Γ-point phonons, permittivity and Born charges with their ground state (32 atoms, 24 k-points, further k-points of its own for the field's response): 1.9 min on 16 vCPUs (AMD EPYC)."]}}